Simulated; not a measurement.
{"material": "amorphous Ge₁₀Te₇₇Se₁₃", "nominal_atomic_percent": {"Ge": 10.0, "Se": 13.0, "Te": 77.0}, "how_its_cells_were_made": "A learned potential (a NEP) cooled 6 melts of about 100 atoms (starting temperature 1200 K) at 0.7 K/ps, under 0.3 GPa, and another, PET-MAD, annealed them. VASP, in r²SCAN+rVV10 without spin, then relaxed each glass's atoms and volume at 0 K. The melts were cooled under a load, which was chosen to bring six trial glasses near their measured densities. So fast a quench leaves more disorder than a real glass has, and the composition may really crystallise or unmix.", "cell": "Number 2 of 6. One cell's values scatter about the glass's.", "atoms_in_the_cell": {"Ge": 10, "Se": 13, "Te": 77}, "structure": {"method": "A learned potential's quench, last relaxed in r²SCAN+rVV10 by our DFT code.", "cubic_cell_side_angstrom": 15.243, "positions_angstrom": {"Ge": [[10.48, 9.84, 2.41], [3.59, 2.37, 11.43], [7.93, 3.24, 9.7], [1.23, 11.94, 14.9], [11.66, 7.89, 14.79], [1.96, 3.93, 1.81], [1.37, 3.5, 13.32], [14.71, 5.87, 0.06], [11.11, 9.38, 5.66], [13.09, 6.73, 3.31]], "Se": [[14.0, 8.15, 0.1], [11.36, 5.85, 13.59], [9.11, 9.65, 4.38], [5.21, 13.02, 4.09], [11.11, 9.55, 13.19], [3.36, 4.53, 12.58], [10.22, 7.67, 1.43], [1.68, 6.09, 0.87], [14.66, 4.84, 13.14], [1.33, 1.58, 11.94], [1.6, 2.29, 0.12], [13.32, 4.79, 1.67], [2.06, 13.82, 0.87]], "Te": [[2.0, 4.88, 8.89], [3.18, 0.42, 4.51], [12.36, 1.55, 2.0], [4.7, 10.12, 10.5], [10.94, 5.62, 4.52], [14.93, 9.94, 11.95], [13.43, 0.1, 4.94], [14.67, 5.75, 8.74], [8.64, 0.81, 0.71], [11.63, 7.08, 6.73], [7.05, 12.65, 2.31], [14.8, 11.96, 7.53], [7.83, 3.45, 3.49], [5.76, 13.26, 15.16], [7.86, 0.96, 11.17], [11.19, 10.73, 7.91], [7.62, 4.08, 14.49], [7.65, 6.46, 6.1], [13.67, 14.97, 13.51], [6.53, 7.34, 1.65], [6.9, 11.31, 7.29], [4.33, 10.63, 4.54], [14.88, 8.47, 8.63], [2.31, 9.78, 0.77], [14.06, 13.77, 9.51], [8.71, 9.4, 8.3], [9.89, 11.52, 0.6], [3.48, 7.69, 11.01], [7.21, 0.66, 3.14], [12.48, 8.19, 11.48], [10.15, 1.6, 13.14], [5.51, 4.11, 9.15], [8.75, 2.18, 7.44], [4.03, 14.13, 12.3], [11.22, 14.18, 12.37], [12.78, 3.62, 6.4], [7.35, 6.03, 12.62], [14.16, 2.04, 8.27], [1.67, 8.19, 13.03], [1.23, 13.68, 6.03], [7.16, 9.95, 12.53], [9.58, 13.89, 4.82], [7.99, 12.38, 11.64], [12.31, 2.36, 10.28], [0.14, 6.36, 4.75], [12.84, 9.76, 3.65], [4.28, 1.61, 8.85], [3.53, 13.31, 7.84], [2.38, 11.04, 8.9], [5.25, 7.38, 14.45], [8.23, 13.66, 7.3], [1.78, 2.49, 5.78], [10.46, 0.56, 9.29], [1.89, 10.78, 3.35], [5.3, 10.53, 14.65], [10.25, 4.5, 0.25], [6.52, 3.86, 5.96], [1.51, 12.32, 12.37], [6.1, 7.62, 8.11], [3.06, 5.49, 6.37], [3.52, 8.21, 6.85], [9.36, 5.1, 10.63], [15.13, 15.12, 1.5], [0.51, 8.89, 5.92], [5.43, 0.77, 6.13], [13.85, 11.6, 15.12], [4.47, 6.45, 3.2], [13.74, 12.85, 2.34], [12.65, 11.93, 10.99], [5.66, 13.24, 10.24], [5.59, 1.37, 12.98], [12.64, 2.14, 14.48], [11.12, 1.64, 5.33], [4.43, 3.74, 2.58], [0.15, 3.3, 3.69], [10.87, 14.41, 1.46], [12.07, 13.06, 5.87]]}}, "density": {"method": "The volume that VASP's r²SCAN+rVV10 gave after the learned potential's quench.", "known_error": "It was about 4% under the measured density in 32 chalcogenide glasses and films.", "g_per_cm3": 5.43}, "thermal_conductivity": {"method": "Calculated by the harmonic theory of Allen and Feldman, in r²SCAN+rVV10 without spin, by our plane-wave PAW DFT code. That relaxed the cell's atoms again at its volume, to 0.003 eV/Å, and found its force constants by perturbation theory, at 300 eV and Γ. They were interpolated to 4×4×4 wavevectors. The long-ranged forces of the Born charges are left out in this cell, where the filled and empty levels at that k-point, which may be a defect's, lie within 0.5 eV, and the levels there are smeared by 0.05 eV. A mode's diffusivity sums its couplings to the others by the heat flux, and we gave that sum's delta function a Gaussian's standard deviation of 0.26 meV, which is four spacings of the lower half of the modes. The modes have Bose–Einstein statistics, and the structure is frozen at every temperature. Anharmonicity, the long free paths of sound waves, any electrons' heat and a film's interfaces are left out.", "known_error": "It usually reads low, and it failed its check on changes. For about 35 chalcogenide glasses and films at room temperature, it gave a median of about 0.75 of the measured value, and 0.6 to 1.15 for eight in ten. Most bulk selenides read about 0.7, as did Ge₂Sb₂Te₅, the best-measured film, while one laboratory's films and two Te-rich glasses mostly read high. It followed the changes among bulk Ge–Ga–Se glasses, but among like tellurides it did worse than assuming none. Other temperatures are unchecked, and many such glasses soften or crystallise below 600 K.", "cautions": ["Some of these results are doubtful; see the notes after them."], "at_300_k_w_per_m_k": 0.138, "along_x_y_and_z_at_300_k_w_per_m_k": [0.132, 0.153, 0.128], "by_temperature_w_per_m_k": {"100 K": 0.132, "150 K": 0.135, "200 K": 0.137, "250 K": 0.137, "300 K": 0.138, "400 K": 0.138, "500 K": 0.138, "600 K": 0.138}, "notes_on_the_results": {"cautions": ["In this cell, some interpolated modes away from Γ are imaginary, and are left out."]}}, "run_times": ["r²SCAN+rVV10 relaxation, perturbation theory and Allen–Feldman sums in our DFT code (100 atoms): 3,239 s on 16 vCPUs (AMD EPYC)."]}